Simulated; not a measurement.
{"formula": "Bi2Ti2O7", "space_group": "Fd-3m", "property": "phonon spectrum", "method": {"name": "harmonic phonons by finite displacements in r²SCAN", "program": "Our DFT code for the forces and phonopy 4.13 for the interpolation, with our own scripts for the force constants and sums", "known_error": "In our tests of r²SCAN, 11 of 136 crystals with a measured structure had an imaginary mode, and in 7 crystals whose lowest mode was at 20i to 73i cm⁻¹, VASP's lay within 9 cm⁻¹ of it."}, "notes": ["The force constants are from frozen waves at 3 distinct wavevectors, on a superlattice that is at least 14 Å across.", "The LO–TO splitting is from Born charges and ε∞ found by perturbation theory in our DFT code with r²SCAN.", "The zone's boundary is listed only where a wave doubles the cell.", "The dispersion's lines are in the reciprocal axes of the conventional cell, and run from Γ up to the wave that doubles the primitive cell. A point with * is interpolated, which is least sure for the lowest branches, and can make a real mode imaginary. At ζ = 0 the longitudinal modes have their shift for that direction.", "A negative frequency is an imaginary one.", "The vibrations are calculated without spin–orbit coupling, which can shift them with such heavy atoms.", "The remaining notes are on the crystal's structure and ground state.", "With spin–orbit coupling a gap in r²SCAN is usually too narrow, so it needn't be nearer the real one than the gap without."], "caution": "Some of these results are doubtful; see the notes after them.", "structure": {"origin_choice": 2, "cell": {"a": 10.322}, "sites": [["Bi", "16c", 0, 0, 0], ["Ti", "16d", 0.5, 0.5, 0.5], ["O", "8a", 0.125, 0.125, 0.125], ["O", "48f", 0.4264, 0.125, 0.125]], "relaxed_in": "r²SCAN", "starting_structure": "a calculated one from the Materials Project"}, "values": {"has_imaginary_modes": true, "most_imaginary_frequency_cm-1": -131, "most_imaginary_at": "Γ", "highest_frequency_cm-1": 760, "optical_frequencies_at_gamma_cm-1": [-131, -131, -131, -118, -118, -90, -90, -90, 54, 54, 54, 56, 56, 56, 101, 101, 101, 115, 115, 184, 184, 184, 213, 216, 216, 216, 236, 236, 236, 239, 239, 239, 274, 274, 274, 294, 294, 300, 338, 338, 338, 396, 396, 409, 419, 419, 419, 460, 460, 460, 473, 497, 497, 497, 517, 517, 517, 532, 532, 532, 741, 741, 741], "frequencies_at_zone_boundary_cm-1": {"L": [-102, -102, -83, -83, -81, -35, -35, 52, 52, 54, 60, 83, 83, 113, 113, 132, 166, 166, 176, 176, 177, 183, 183, 193, 196, 230, 230, 232, 238, 254, 266, 266, 266, 267, 267, 296, 296, 300, 300, 312, 325, 325, 344, 344, 376, 384, 384, 388, 397, 400, 439, 439, 497, 506, 517, 518, 518, 523, 523, 531, 531, 545, 624, 741, 741, 756], "X": [-81, -81, -78, -78, -66, -66, 45, 45, 64, 64, 87, 87, 136, 136, 155, 155, 162, 162, 195, 195, 200, 200, 213, 213, 220, 220, 239, 239, 248, 248, 250, 250, 257, 257, 291, 291, 300, 300, 327, 327, 336, 336, 338, 338, 383, 383, 384, 384, 388, 388, 399, 399, 506, 506, 516, 516, 523, 523, 528, 528, 543, 543, 690, 690, 749, 749]}, "dispersion_cm-1": {"(ζ, 0, 0)": {"ζ = 0": [-131, -131, -118, -118, -90, -90, -90, -68, 0, 0, 0, 54, 54, 56, 56, 56, 97, 101, 101, 115, 115, 184, 184, 184, 186, 213, 216, 216, 232, 236, 236, 239, 239, 239, 274, 274, 274, 294, 294, 300, 311, 338, 338, 396, 396, 409, 419, 419, 419, 459, 460, 460, 473, 497, 497, 497, 517, 517, 517, 532, 532, 532, 643, 741, 741, 741], "ζ = 1/2*": [-99, -96, -96, -86, -73, -73, -47, 31, 43, 43, 69, 69, 113, 114, 114, 132, 137, 150, 151, 151, 162, 196, 196, 196, 205, 207, 214, 214, 232, 232, 243, 245, 254, 268, 268, 274, 278, 278, 310, 316, 325, 325, 337, 357, 368, 400, 407, 407, 410, 430, 430, 437, 499, 511, 511, 514, 523, 523, 523, 528, 528, 538, 647, 731, 745, 745], "ζ = 1": [-81, -81, -78, -78, -66, -66, 45, 45, 64, 64, 87, 87, 136, 136, 155, 155, 162, 162, 195, 195, 200, 200, 213, 213, 220, 220, 239, 239, 248, 248, 250, 250, 257, 257, 291, 291, 300, 300, 327, 327, 336, 336, 338, 338, 383, 383, 384, 384, 388, 388, 399, 399, 506, 506, 516, 516, 523, 523, 528, 528, 543, 543, 690, 690, 749, 749]}, "(ζ, ζ, 0)": {"ζ = 0": [-131, -131, -118, -118, -90, -90, -90, -68, 0, 0, 0, 54, 54, 56, 56, 56, 97, 101, 101, 115, 115, 184, 184, 184, 186, 213, 216, 216, 232, 236, 236, 239, 239, 239, 274, 274, 274, 294, 294, 300, 311, 338, 338, 396, 396, 409, 419, 419, 419, 459, 460, 460, 473, 497, 497, 497, 517, 517, 517, 532, 532, 532, 643, 741, 741, 741], "ζ = 1/2*": [-92, -89, -78, -72, -71, -59, -57, 27, 51, 79, 82, 120, 123, 126, 140, 147, 152, 157, 160, 160, 171, 188, 200, 214, 215, 216, 224, 231, 233, 245, 247, 255, 255, 263, 282, 291, 292, 301, 301, 312, 331, 331, 337, 338, 346, 388, 395, 399, 403, 413, 424, 428, 498, 511, 518, 520, 520, 524, 526, 528, 532, 538, 641, 726, 741, 758], "ζ = 1": [-81, -81, -78, -78, -66, -66, 45, 45, 64, 64, 87, 87, 136, 136, 155, 155, 162, 162, 195, 195, 200, 200, 213, 213, 220, 220, 239, 239, 248, 248, 250, 250, 257, 257, 291, 291, 300, 300, 327, 327, 336, 336, 338, 338, 383, 383, 384, 384, 388, 388, 399, 399, 506, 506, 516, 516, 523, 523, 528, 528, 543, 543, 690, 690, 749, 749]}, "(ζ, ζ, ζ)": {"ζ = 0": [-131, -131, -118, -118, -90, -90, -90, -68, 0, 0, 0, 54, 54, 56, 56, 56, 97, 101, 101, 115, 115, 184, 184, 184, 186, 213, 216, 216, 232, 236, 236, 239, 239, 239, 274, 274, 274, 294, 294, 300, 311, 338, 338, 396, 396, 409, 419, 419, 419, 459, 460, 460, 473, 497, 497, 497, 517, 517, 517, 532, 532, 532, 643, 741, 741, 741], "ζ = 1/4*": [-109, -109, -99, -99, -85, -65, -65, 26, 42, 42, 55, 67, 67, 97, 103, 103, 131, 137, 137, 155, 155, 187, 191, 191, 198, 215, 215, 226, 226, 232, 239, 246, 259, 261, 261, 269, 269, 300, 305, 305, 331, 331, 335, 364, 364, 402, 410, 421, 421, 421, 442, 442, 497, 509, 509, 511, 517, 521, 521, 531, 532, 532, 634, 741, 741, 748], "ζ = 1/2": [-102, -102, -83, -83, -81, -35, -35, 52, 52, 54, 60, 83, 83, 113, 113, 132, 166, 166, 176, 176, 177, 183, 183, 193, 196, 230, 230, 232, 238, 254, 266, 266, 266, 267, 267, 296, 296, 300, 300, 312, 325, 325, 344, 344, 376, 384, 384, 388, 397, 400, 439, 439, 497, 506, 517, 518, 518, 523, 523, 531, 531, 545, 624, 741, 741, 756]}}, "density_of_states": {"bin_width_cm-1": 40, "percent_of_modes": [1, 3, 5, 7, 8, 9, 10, 7, 7, 7, 5, 0, 6, 9, 0, 0, 1, 1, 4], "percent_imaginary": 11.1}, "mean_frequency_cm-1": null, "zero_point_energy_meV_per_atom": null, "vibrational_entropy_J_per_K_mol_atoms": null, "isochoric_heat_capacity_J_per_K_mol_atoms": null}, "ground_state": {"method": "r²SCAN", "program": "our DFT code", "energy_above_hull_meV_per_atom": 56, "magnetic_order": "none"}, "notes_on_the_results": {"notes": ["There are imaginary modes at 3 of the 3 wavevectors that were calculated. The lowest calculated mode is 131i cm⁻¹ at Γ. It has 72% of its kinetic energy on O and 28% on Bi. O moves furthest. So the crystal would distort at 0 K, unless zero-point motion prevents it. Heat can make such a structure stable, which harmonic phonons can't show.", "The optical frequencies at Γ are without the shift of the longitudinal modes, which takes none above the highest.", "The sums over the modes don't count as values, since they need every mode to be real. With every imaginary mode, which is 11.0% of all, taken as a real one of the same size, the sums over the zone give a mean frequency of 297 cm⁻¹, a zero-point energy of 55.2 meV per atom, and at 298 K an entropy of 24.5 and a heat capacity of 20.4 J/(K·mol of atoms). The lowest gap in the spectrum runs from 460 to 473 cm⁻¹.", "The remaining notes are on the crystal's structure and ground state.", "Another structure of this formula, one from the Materials Project in space group Pna2_1, lies 38 meV per atom below the crystal.", "Without spin–orbit coupling, a wide gap in r²SCAN of an oxide of Bi is typically within about 10% of the measured edge of absorption."]}, "run_times": {"this_property": ["Our DFT code, r²SCAN single point (22 atoms, 4×4×4 k-mesh): 13 s on 4 vCPUs (AMD EPYC).", "Our DFT code, r²SCAN single point, 19 runs: from 14 s (22 atoms, 4×4×4 k-mesh) to 56 s (44 atoms, 32 k-points) on 16 vCPUs (AMD EPYC), summing to 10 min.", "Our DFT code, r²SCAN DFPT permittivity and Born charges with their ground state (22 atoms, 4×4×4 k-mesh, further k-points of its own for the field's response): 45 s on 4 vCPUs (Intel Xeon Platinum 8488C).", "phonopy, phonon spectrum and thermal properties from given force constants (22 atoms): 4 s on 4 vCPUs (AMD EPYC).", "phonopy, phonon density of states from given force constants (22 atoms): 3 s on 4 vCPUs (AMD EPYC).", "phonopy, phonon dispersion from given force constants (22 atoms): 1 s on 4 vCPUs (AMD EPYC).", "Together these used 2.8 vCPU-hours."]}}